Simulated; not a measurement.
{"formula": "Tb2NpN4", "space_group": "Pbam", "property": "magnetic ground state among collinear orders", "method": {"name": "r²SCAN", "program": "our DFT code", "known_error": "On compounds of Ce, Yb and the actinides in our tests, it told rightly whether a magnet has a net moment or is an antiferromagnet in 29 of 41, and gave moments to 30 of 43 that have no magnetic order."}, "notes": ["The moments are spins alone, and a site's is that within a sphere whose radius is about 0.4 of its atom's shortest bond.", "A label such as N2 counts that element's sites, in the structure's order.", "The values with spin–orbit coupling rest on a further run, with no atom moved and the spins started along c. All the others leave it out. That run, and the one without it on the same k-points, are VASP's in r²SCAN, since our DFT code can't add it with our PAW files that hold 4f electrons in the core. VASP's hold them there too. A small change in an actinide's spin doesn't show that the coupling matters little.", "Tb is calculated as trivalent, with its 4f electrons held in the core, so their moment and levels are left out. Its PAW file is pslibrary's, regenerated with an added f projector that was set by agreement with VASP.", "A partly filled 5f shell has several states in r²SCAN, and a calculation can end in one that is up to 0.1 eV per atom above the lowest, with another gap and another ranking of the magnetic orders.", "The moments on neptunium are the spins alone, without the orbital moment, which opposes the spin and is usually as large or larger. The real moments on neptunium, and their order, may be quite different, or they may vanish.", "r²SCAN puts the filled 5f levels of neptunium too high and the empty ones too low, so the real gap may be much wider than r²SCAN's.", "With spin–orbit coupling a gap in r²SCAN is usually too narrow, so it needn't be nearer the real one than the gap without.", "The ground state's values with spin–orbit coupling are our DFT code's without it, plus the changes that VASP finds in r²SCAN, since our DFT code can't add it with our PAW files that hold 4f electrons in the core."], "caution": "Some of these results are doubtful; see the notes after them.", "values": {"magnetic_order_without_4f_moments": "antiferromagnetic", "kind_of_order_is_decided_in_this_method": true, "net_moment_without_4f_moments_μB_per_formula_unit": 0.0, "site_moments_without_4f_moments_μB": {"Np": [1.02, -1.02], "N2": [0.05, -0.05]}, "with_spin_orbit": {"sizes_of_spin_moments_without_4f_moments_μB": {"Np": 0.96}}, "without_it_on_the_same_k_points": {"sizes_of_spin_moments_without_4f_moments_μB": {"Np": 1.03}}, "list_of_orders": [{"order": "the ground state's order (spins opposed in all of the Np–Np pairs at 3.53 Å, none at 5.62 Å and none at 5.82 Å)", "energy_meV_per_magnetic_atom": -9.3}, {"order": "spins opposed in all of the Np–Np pairs at 3.53 Å, half at 5.62 Å and all at 5.82 Å", "energy_meV_per_magnetic_atom": -7.4}, {"order": "spins opposed in all of the Np–Np pairs at 3.53 Å, half at 5.62 Å and none at 5.82 Å", "energy_meV_per_magnetic_atom": -6.0}, {"order": "spins opposed in all of the Np–Np pairs at 3.53 Å, all at 5.62 Å and none at 5.82 Å", "energy_meV_per_magnetic_atom": -2.6}, {"order": "parallel spins", "energy_meV_per_magnetic_atom": 0}]}, "structure": {"cell": {"a": 5.824, "b": 9.617, "c": 3.529}, "sites": [["Tb", "4g", 0.0693, 0.3218, 0], ["Np", "2b", 0, 0, 0.5], ["N", "4g", 0.23, 0.0473, 0], ["N", "4h", 0.1384, 0.8076, 0.5]], "relaxed_in": "r²SCAN", "starting_structure": "a calculated one from the Alexandria database"}, "ground_state": {"method": "r²SCAN", "program": "our DFT code", "energy_above_hull_meV_per_atom": 0}, "notes_on_the_results": {"notes": ["By their coarse meshes of k-points, the list's energies can be several meV off.", "Spins are opposed in all of the Np–Np pairs at 3.53 Å. The spins form alternating (001) layers, 3.5 Å apart.", "This is the lowest state found from nine collinear starts. The list's distances and energies, per Np, are from rougher runs with fewer k-points, on the structure relaxed from parallel spins. With the full k-points, and relaxed only where that promised a gain, this state lies 9.3 meV per Np below parallel spins. Relaxing this order promised next to no gain, so its structure is the one to which the parallel start relaxed. The list leaves out further states, from −0.9 up.", "The ground state's band edges weren't searched for again with spin–orbit coupling, so its gap with that may be too wide."]}}